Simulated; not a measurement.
{"material": "Cmcm Zr₃AlN(001) on P6₃/mmc PdTe(10-10)", "family": "joints between two conductors", "design": {"substrate": "PdTe", "film": "Zr3AlN", "fit": 1}, "method": "One abrupt interface between two stoichiometric slabs in vacuum, at 0 K, with the film strained to the substrate. Indices are on the axes of each space group's standard setting. Each crystal was relaxed beforehand in r²SCAN+rVV10 in VASP. The learned potential PET-MAD ranked its faces and endings, and with D3 chose the arrangement, and but for magnetic metals and some other magnets set the film's thinning and inner displacements and each slab's far face, which DFT holds as they are. r²SCAN+rVV10 in our DFT code (PAW, 480 eV, dipole correction) relaxed up to 6 Å on each side of the interface, and the same atoms of each slab alone, for up to three pairs of endings. The values are those of the pair with the highest work of separation less the cost of its two cuts, which is the potential's less what the bare slabs gain in DFT.", "check_against_measurements": {"summary": "The works were compared with published values for 30 pairs. The 6 pairs of solid elements, whose values rest on estimated surface energies, were 0.27 J/m² off (root mean square), but the 24 of a metal on a carbide, nitride or boride, mostly measured as liquid drops and then raised by 28% (the median by which the solid metals' calculated surface energies exceed their liquids' measured surface tensions), were 1.3 J/m² too high on average, and their differences hardly beat predicting none (1.15 against 1.26 J/m²). The work functions of 41 faces, nearly all of elements, were 0.31 eV off, and 0.11 eV too low on average. Works between other compounds, and the distance, are unchecked. About a fifth of the library was added after this comparison: most of its magnets, ordered alloys and semimetals, every crystal of over 24 atoms, and those with Pr, Nd or a noble gas.", "properties": {"work of separation": {"bar": "missed, with an error in a change of 1.18 J/m², against a bar of 0.45 and 1.44 for predicting no change", "least_change_taken_as_resolved": "1.45 J/m²"}, "contact potential": {"bar": "missed, with an error in a change of 0.41 eV, against a bar of 0.30 and 0.82 for predicting no change", "least_change_taken_as_resolved": "0.45 eV"}}}, "warnings": ["Nothing tests how far the two crystals would react in time, or whether this interface could be grown. Other faces, endings or oxygen contents can give very different values."], "caution": "Some of these results are doubtful; see the notes after them.", "substrate": {"formula": "PdTe", "space_group": "P6_3/mmc", "lattice_lengths_A": [4.17, 4.17, 5.708], "face": "(10-10)", "cells_in_the_ending": 1, "outer_planes_before_relaxing": "Te, Pd₂ at 1.2 Å, Te at 2.4 Å", "on_the_relaxed_bare_face": "each element's outermost atom lies at a depth of 0.0 Å for Te and 1.2 Å for Pd", "bare_work_function_eV": 4.99}, "film": {"formula": "Zr3AlN", "space_group": "Cmcm", "lattice_lengths_A": [3.361, 11.527, 8.983], "face": "(001)", "cells_in_the_ending": 1, "outer_planes_before_relaxing": "ZrAl, Zr at 1.9 Å, N at 2.2 Å, Zr at 2.6 Å", "on_the_relaxed_bare_face": "each element's outermost atom lies at a depth of 0.0 Å for Al, 0.2 Å for Zr and 2.4 Å for N", "note": "The lattice lengths are the unstrained crystal's, and the bare levels the strained film's.", "bare_work_function_eV": 3.94}, "fit": "5 cells of Zr₃AlN(001) on 4 of PdTe(10-10), with [5-10] along [2-42-3], in 95.2 Å² and 139 atoms; the film is strained by −0.8% and −0.9% in the plane and +0.6% along its normal", "values": {"work_of_separation_J_per_m2": 2.75, "shortest_distance_across_A": 2.48, "contact_potential_eV": -1.06}, "standard_errors": {}, "definitions": {"work_of_separation_J_per_m2": "The energy to part the interface into two relaxed slabs, with the film still strained.", "shortest_distance_across_A": "The shortest distance between an atom of the substrate and one of the film.", "contact_potential_eV": "The film's work function less the substrate's, on the bare faces that join."}, "search": ["the learned potential PET-MAD, with D3's dispersion, relaxed 32 placings of 2 pairs of endings, and has a work of separation of 2.71 J/m² for this one", "PdTe ends, before relaxing and in one cell of its face, in Te, Pd₂ at 1.2 Å, Te at 2.4 Å", "Zr₃AlN ends, before relaxing and in one cell of its face, in ZrAl, Zr at 1.9 Å, N at 2.2 Å, Zr at 2.6 Å"], "other_endings": ["in the same DFT with Zr₃AlN ending in Zr, N at 0.4 Å, Zr at 0.8 Å, ZrAl at 2.6 Å, which ranks 0.26 J/m² behind: contact potential −1.43 eV and work of separation 2.51 J/m², with a bare work function of 3.56 eV for Zr₃AlN and Zr–Te nearest across (its joined cell's furthest atom, of Zr, moved 0.25 Å)"], "bonding": "shortest distance across 2.48 Å (Al–Pd, the film's atom first); contacts within 1.17 times their covalent radii and 0.7 Å of both atoms' shortest: Al–Pd 8.4 per nm² at 2.48–2.53 Å, Al–Te 5.3 per nm² at 2.74–2.81 Å, Zr–Pd 16.8 per nm² at 2.82–3.40 Å, Zr–Te 5.3 per nm² at 2.89–2.97 Å", "structure": {"cell_A": [[8.34, 5.708, 0.0], [-8.34, 5.708, 0.0], [0.0, 0.0, 40.32]], "symbols": "Te Pd Pd Te Te Pd Pd Te Te Pd Pd Te Te Pd Pd Te Te Pd Pd Te Te Pd Pd Te Te Pd Pd Te Te Pd Pd Te Te Pd Pd Te Te Pd Pd Te Te Pd Pd Te Te Pd Pd Te Te Pd Pd Te Te Pd Pd Te Te Pd Pd Te Te Pd Pd Te Zr N Zr Zr Al Zr N Zr Zr Al Zr N Zr Zr Al Zr N Zr Zr Al Zr N Zr Zr Al Zr N Zr Zr Al Zr N Zr Zr Al Zr N Zr Zr Al Zr N Zr Zr Al Zr N Zr Zr Al Zr N Zr Zr Al Zr N Zr Zr Al Zr N Zr Zr Al Zr N Zr Zr Al Zr N Zr Zr Al", "substrate_atoms": 64, "positions_from_the_learned_potential_A": [[-4.16, 7.12, 6.83], [-2.08, 5.72, 8.03], [-2.08, 8.53, 8.03], [0.01, 9.98, 9.05], [-2.08, 7.13, 10.42], [-4.17, 5.69, 11.55], [4.17, 2.86, 11.55], [6.26, 4.28, 12.75], [-4.17, 7.14, 13.95], [-2.14, 5.71, 15.23], [-2.1, 8.6, 15.17], [0.04, 9.9, 16.35], [-1.95, 7.22, 17.5], [-2.82, 6.82, 20.7], [-4.14, 8.26, 18.59], [5.99, 4.27, 19.63], [0.01, 1.41, 6.83], [-6.25, 5.72, 8.03], [2.09, 2.82, 8.03], [4.18, 4.27, 9.05], [-6.25, 7.13, 10.42], [0.0, 11.4, 11.55], [-0.0, 2.86, 11.55], [2.08, 4.28, 12.75], [0.0, 1.43, 13.95], [-6.26, 5.66, 15.14], [2.09, 2.91, 15.11], [4.13, 4.35, 16.3], [2.08, 1.46, 17.33], [-1.17, 1.07, 20.67], [-0.01, 2.65, 18.58], [2.12, 3.85, 19.67], [0.01, 7.12, 6.83], [2.09, 5.72, 8.03], [2.09, 8.53, 8.03], [-4.16, 4.27, 9.05], [2.09, 7.13, 10.42], [0.0, 5.69, 11.55], [-0.0, 8.57, 11.55], [2.08, 9.99, 12.75], [0.0, 7.14, 13.95], [2.09, 5.75, 15.12], [2.08, 8.53, 15.1], [-4.2, 4.19, 16.32], [2.09, 7.22, 18.46], [0.47, 6.86, 20.7], [0.07, 8.94, 18.91], [-6.19, 4.9, 19.71], [4.18, 7.12, 6.83], [6.26, 5.72, 8.03], [-2.08, 2.82, 8.03], [0.01, 4.27, 9.05], [6.26, 7.13, 10.42], [4.17, 5.69, 11.55], [-4.17, 2.86, 11.55], [-2.08, 4.28, 12.75], [4.17, 7.14, 13.95], [6.3, 5.73, 15.25], [-2.06, 2.87, 15.18], [0.05, 4.35, 16.29], [-2.2, 1.52, 17.56], [3.78, 6.85, 20.68], [-4.18, 3.19, 18.84], [-1.83, 4.35, 19.61], [0.48, 9.81, 33.49], [-2.86, 2.72, 33.26], [-1.18, 1.23, 32.81], [-1.18, 8.86, 30.92], [-7.85, 5.48, 30.98], [-1.18, 1.16, 29.07], [-2.85, 2.62, 28.69], [0.49, 9.78, 28.31], [0.48, 2.12, 26.44], [7.17, 5.48, 26.43], [0.5, 9.8, 24.49], [-2.85, 2.62, 24.2], [-1.16, 1.14, 23.83], [-1.16, 8.79, 21.98], [-7.76, 5.56, 21.94], [-4.52, 4.1, 33.49], [0.48, 2.72, 33.26], [-6.18, 6.94, 32.81], [2.16, 8.86, 30.92], [-4.52, 5.48, 30.98], [-6.18, 6.87, 29.07], [0.49, 2.62, 28.69], [-4.52, 4.08, 28.31], [-4.51, 7.84, 26.44], [-6.18, 5.47, 26.44], [-4.53, 4.09, 24.48], [0.48, 2.64, 24.18], [-6.18, 6.9, 23.92], [2.15, 8.74, 21.9], [-4.61, 5.56, 21.92], [5.49, 4.1, 33.49], [2.15, 8.43, 33.26], [3.82, 6.94, 32.81], [3.82, 3.15, 30.92], [5.49, 5.48, 30.98], [3.83, 6.87, 29.07], [2.16, 8.33, 28.69], [5.49, 4.08, 28.31], [-2.85, 2.11, 26.43], [3.82, 5.48, 26.44], [5.5, 4.08, 24.51], [2.15, 8.34, 24.17], [3.81, 6.85, 23.86], [3.84, 3.04, 21.92], [5.45, 5.52, 22.0], [-1.19, 4.1, 33.49], [3.82, 2.72, 33.26], [-2.85, 6.94, 32.81], [-2.85, 3.15, 30.92], [-1.18, 5.48, 30.98], [-2.85, 6.87, 29.07], [3.82, 2.62, 28.69], [-1.18, 4.08, 28.31], [-1.18, 7.82, 26.43], [-2.86, 5.49, 26.43], [-1.19, 4.08, 24.52], [3.82, 2.64, 24.17], [-2.87, 6.85, 23.83], [-2.88, 3.04, 21.97], [-1.15, 5.49, 22.02], [2.15, 4.1, 33.49], [-1.19, 8.43, 33.26], [0.49, 6.94, 32.81], [0.49, 3.15, 30.92], [2.16, 5.48, 30.98], [0.49, 6.87, 29.07], [-1.18, 8.33, 28.69], [2.15, 4.08, 28.31], [2.16, 7.83, 26.44], [0.49, 5.48, 26.44], [2.15, 4.09, 24.49], [-1.18, 8.33, 24.2], [0.49, 6.85, 23.87], [0.46, 3.01, 21.93], [2.13, 5.5, 21.97]], "relaxed_positions_A": [[-4.16, 7.12, 6.83], [-2.08, 5.72, 8.03], [-2.08, 8.53, 8.03], [0.01, 9.98, 9.05], [-2.08, 7.13, 10.42], [-4.17, 5.69, 11.55], [4.17, 2.86, 11.55], [6.26, 4.28, 12.75], [-4.17, 7.14, 13.95], [-2.12, 5.7, 15.26], [-2.09, 8.56, 15.17], [0.04, 9.91, 16.34], [-1.92, 7.22, 17.55], [-2.83, 6.85, 20.65], [-4.11, 8.33, 18.58], [6.04, 4.33, 19.59], [0.01, 1.41, 6.83], [-6.25, 5.72, 8.03], [2.09, 2.82, 8.03], [4.18, 4.27, 9.05], [-6.25, 7.13, 10.42], [0.0, 11.4, 11.55], [-0.0, 2.86, 11.55], [2.08, 4.28, 12.75], [0.0, 1.43, 13.95], [-6.25, 5.66, 15.17], [2.09, 2.86, 15.08], [4.12, 4.32, 16.27], [2.09, 1.46, 17.36], [-1.22, 1.12, 20.65], [-0.03, 2.65, 18.58], [2.12, 3.91, 19.65], [0.01, 7.12, 6.83], [2.09, 5.72, 8.03], [2.09, 8.53, 8.03], [-4.16, 4.27, 9.05], [2.09, 7.13, 10.42], [0.0, 5.69, 11.55], [-0.0, 8.57, 11.55], [2.08, 9.99, 12.75], [0.0, 7.14, 13.95], [2.09, 5.74, 15.11], [2.09, 8.52, 15.1], [-4.2, 4.2, 16.33], [2.11, 7.23, 18.43], [0.47, 6.81, 20.68], [0.07, 8.86, 18.86], [-6.22, 4.91, 19.72], [4.18, 7.12, 6.83], [6.26, 5.72, 8.03], [-2.08, 2.82, 8.03], [0.01, 4.27, 9.05], [6.26, 7.13, 10.42], [4.17, 5.69, 11.55], [-4.17, 2.86, 11.55], [-2.08, 4.28, 12.75], [4.17, 7.14, 13.95], [6.29, 5.7, 15.26], [-2.07, 2.84, 15.17], [0.06, 4.32, 16.27], [-2.21, 1.52, 17.57], [3.79, 6.8, 20.67], [-4.19, 3.15, 18.85], [-1.84, 4.35, 19.58], [0.47, 9.8, 33.48], [-2.87, 2.72, 33.25], [-1.2, 1.23, 32.8], [-1.2, 8.86, 30.91], [-7.87, 5.48, 30.96], [-1.19, 1.15, 29.06], [-2.86, 2.61, 28.68], [0.47, 9.78, 28.3], [0.47, 2.12, 26.43], [7.15, 5.49, 26.41], [0.48, 9.78, 24.47], [-2.87, 2.61, 24.17], [-1.19, 1.13, 23.82], [-1.17, 8.77, 21.95], [-7.79, 5.58, 21.91], [-4.54, 4.09, 33.48], [0.47, 2.72, 33.25], [-6.2, 6.93, 32.8], [2.14, 8.86, 30.91], [-4.53, 5.48, 30.96], [-6.2, 6.86, 29.06], [0.47, 2.61, 28.68], [-4.53, 4.07, 28.3], [-4.53, 7.83, 26.43], [-6.2, 5.47, 26.42], [-4.54, 4.08, 24.46], [0.46, 2.63, 24.17], [-6.2, 6.88, 23.9], [2.14, 8.72, 21.9], [-4.61, 5.58, 21.89], [5.47, 4.09, 33.48], [2.13, 8.42, 33.25], [3.81, 6.93, 32.8], [3.81, 3.15, 30.91], [5.48, 5.48, 30.96], [3.81, 6.86, 29.06], [2.14, 8.32, 28.68], [5.47, 4.07, 28.3], [-2.86, 2.12, 26.42], [3.81, 5.49, 26.43], [5.49, 4.07, 24.49], [2.14, 8.33, 24.14], [3.8, 6.83, 23.85], [3.82, 3.03, 21.92], [5.44, 5.5, 21.99], [-1.2, 4.09, 33.48], [3.8, 2.72, 33.25], [-2.86, 6.93, 32.8], [-2.86, 3.15, 30.91], [-1.2, 5.48, 30.96], [-2.86, 6.86, 29.06], [3.81, 2.61, 28.68], [-1.2, 4.07, 28.3], [-1.2, 7.83, 26.42], [-2.88, 5.49, 26.41], [-1.21, 4.06, 24.5], [3.82, 2.63, 24.17], [-2.88, 6.84, 23.82], [-2.89, 3.04, 21.95], [-1.18, 5.49, 21.99], [2.13, 4.09, 33.48], [-1.2, 8.42, 33.25], [0.47, 6.93, 32.8], [0.47, 3.15, 30.91], [2.14, 5.48, 30.96], [0.47, 6.86, 29.06], [-1.2, 8.32, 28.68], [2.14, 4.07, 28.3], [2.14, 7.83, 26.42], [0.47, 5.49, 26.43], [2.14, 4.07, 24.5], [-1.19, 8.32, 24.16], [0.47, 6.83, 23.85], [0.46, 3.02, 21.92], [2.13, 5.48, 21.98]], "largest_force_eV_per_A": 0.037}, "notes_on_the_results": {"warnings": ["The joined cell has rearranged, moving an atom of Pd in PdTe by 2.6 Å, and another search could end elsewhere.", "The crystals have begun to react or mix, and the values include that. These atoms have lost at least half of their shortest bonds to their own crystal, and are bonded to the other: 1 Te of PdTe (from Pd to Al)."]}, "run_times": ["structure search with the learned potential PET-MAD and D3 (139 atoms): 215 s on 16 vCPUs (AMD EPYC).", "r²SCAN+rVV10 relaxation of a slab in our DFT code, 5 runs (64 to 139 atoms): 68 to 1,162 s each on 16 vCPUs (AMD EPYC, Intel Xeon).", "r²SCAN+rVV10 single point of a slab in our DFT code, 5 runs (64 to 139 atoms): 87 to 594 s each on 16 vCPUs (AMD EPYC)."]}